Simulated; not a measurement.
{"formula": "LiYSe2", "space_group": "R-3m", "property": "quasiparticle band gap", "method": {"name": "G₀W₀ from r²SCAN, without phonons or spin–orbit coupling, but for the values that name the coupling", "program": "dft", "known_error": "In our tests on 44 semiconductors without heavy atoms, none an oxide, G₀W₀ from r²SCAN missed the measured band gap by 0.15 eV on average, and was more often too wide."}, "notes": ["For the gap with spin–orbit coupling, each band edge is moved as the coupling moves it in r²SCAN.", "Excitons absorb light below this gap: by some tens of meV in a covalent semiconductor, by up to several tenths of an eV in an oxide, and by 1 to 4 eV where molecular ions or separate groups, such as NO₂⁻ or VO₄³⁻, hold them.", "The DFT code gives the quasiparticle levels, and our own scripts extrapolate them in plane waves and k-points and interpolate them onto a denser mesh of k-points.", "Coordinates of k are in the reciprocal axes of the conventional cell."], "caution": "Some of these results are doubtful; see the notes after them.", "structure": {"cell": {"a": 4.063, "c": 19.479}, "sites": [["Li", "3a", 0, 0, 0], ["Y", "3b", 0, 0, 0.5], ["Se", "6c", 0, 0, 0.2506]], "relaxed_in": "r²SCAN", "starting_structure": "a calculated one from the Materials Project"}, "values": {"band_gap_eV": 3.07, "gap_type": "indirect", "valence_top_at": "Γ", "conduction_bottom_at": "zone-boundary point k = (0, 0.5, 1)", "least_direct_gap_eV": 4.27, "least_direct_gap_at": "zone-boundary point k = (0, 0.5, 1)", "numerical_error_eV": 0.06, "quasiparticle_weight_at_valence_top": 0.78, "quasiparticle_weight_at_conduction_bottom": 0.8, "gap_between_the_same_states_in_r²SCAN_eV": 1.99, "gap_between_the_same_states_with_bare_exchange_eV": 8.4, "band_gap_with_spin_orbit_eV": 2.97, "least_direct_gap_with_spin_orbit_eV": 4.2}, "ground_state": {"method": "r²SCAN", "program": "dft", "energy_above_hull_meV_per_atom": 0, "band_gap_eV": 1.99, "magnetic_order": "none"}, "notes_on_the_results": {"notes": ["Those differ slightly, which adds to the error of any difference between the runs, and can by itself fail a check.", "On 128 k-points, with the screening and the empty bands cut off at 100 eV, G₀W₀'s gap is an unconverged 2.84 eV. Extrapolating the mesh, from 32 and 128 points, changes that by +0.02 eV. Extrapolating the basis, by runs with harder PAW files and cutoffs of up to 400 eV on a coarser mesh, and by a remainder that is fitted to higher cutoffs in small cells, changes it by +0.20 eV. The numerical error is about ±0.06 eV, mostly from the basis.", "The remaining notes are on the crystal's structure and ground state.", "Learned potentials relaxed some other structures of this formula and put them higher, and DFT didn't calculate them, so one may still be lower."]}, "run_times": {"this_property": ["G₀W₀@r²SCAN quasiparticle energies with their ground state, 3 runs (4 atoms, 234 bands, 100 eV screening cutoff): from 8 s (4 k-points) to 26 s (128 k-points) on 4 vCPUs (Intel Xeon), summing to 45 s.", "G₀W₀@r²SCAN quasiparticle energies with their ground state, 3 runs (4 atoms, 4 k-points): from 25 s (470 bands, 165 eV screening cutoff) to 5.6 min (1,709 bands, 400 eV screening cutoff) on 4 vCPUs (Intel Xeon), summing to 7.2 min.", "r²SCAN single point with band energies (4 atoms, 108 k-points, bands at 16 k-points): 6 s on 4 vCPUs (Intel Xeon).", "r²SCAN+SOC single point with band energies (4 atoms, 108 k-points, with a search for the band edges over many further k-points): 4 s on 16 vCPUs (AMD EPYC).", "Together these used 33 vCPU-minutes."]}}